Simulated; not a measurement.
{"formula": "SnGe7Te8", "space_group": "R3m", "property": "point defect", "of": {"defect": "Sn vacancy"}, "method": {"name": "HSE06 supercell at one k-point, with the atoms held where r²SCAN+rVV10 left them after a search in PBEsol, and corrected for its size", "program": "VASP 6.6.1, with our DFT code for the band gap and the permittivities, and pydefect 0.10.1 for the correction", "known_error": "This sort of defect wasn't checked systematically, but donors' levels deeper than 0.1 eV were 0.3 eV from measured ones on average, and anion vacancies' 0.5 eV."}, "notes": ["At a charge of 0 or above, the vacancy's holes can bond the anions around it in many ways. So further starting structures brought those anions together, or moved one towards the empty site. The most promising new structures, if any, were also relaxed in r²SCAN+rVV10, and count where it finds them clearly lower. A still lower one isn't ruled out.", "A shallow level's depth isn't the hybrid's own, since the model takes its mass and permittivity from the study in r²SCAN."], "caution": "Some of these results are doubtful; see the notes after them.", "values": {"host_band_gap_eV": 0.56, "stable_charges": [0, -1, -2], "transition_levels": [{"charges": "0/-1", "above_valence_band_eV": 0.0, "below_conduction_band_eV": 0.56, "kind": "shallow acceptor"}, {"charges": "-1/-2", "above_valence_band_eV": 0.0, "below_conduction_band_eV": 0.56, "kind": "shallow acceptor"}]}, "structure": {"cell": {"a": 8.415, "c": 21.837}, "sites": [["Sn", "3a", 0, 0, 0], ["Ge", "3a", 0, 0, 0.4979], ["Ge", "9b", 0.1672, 0.8328, 0.3267], ["Ge", "9b", 0.1662, 0.8338, 0.8279], ["Te", "3a", 0, 0, 0.2611], ["Te", "3a", 0, 0, 0.7614], ["Te", "9b", 0.1619, 0.8381, 0.5923], ["Te", "9b", 0.1685, 0.8315, 0.0964]], "relaxed_in": "r²SCAN+rVV10", "starting_structure": "an ordered model of a disordered alloy, made by putting other elements into a structure from the Materials Project or the Crystallography Open Database and relaxing it with the learned potential PET-OMat"}, "ground_state": {"method": "r²SCAN+rVV10", "program": "our DFT code", "energy_above_hull_meV_per_atom": 30, "magnetic_order": "none"}, "notes_on_the_results": {"notes": ["Charges from +2 to −2 were calculated, in a supercell of 64 atoms whose images lie 12.1 Å apart. There, at one mean-value k-point, away from Γ, VASP relaxed 23 defect structures with PBEsol, and then, with r²SCAN+rVV10, the best at each charge that the defect held. A relaxation stops, often at its first step in the second functional, once it is predicted to gain under 4 meV more in the first or 8 meV in the second, and that gain is counted. One that runs out of steps may have up to 50 meV left. The size correction (after Kumagai and Oba) uses a static permittivity of 34 to 93 by axis, from our DFT code's perturbation theory with r²SCAN. That functional gives this crystal a direct gap of only 0.38 eV, so the permittivity is a rough one, from a coarse k-mesh that avoids the points of high symmetry.", "VASP then ran HSE06 on two of the defect's structures and on the perfect cell, with the atoms held. Those are the states that were stable in r²SCAN or might become so, and the hybrid hasn't tested any other charge. The valence-band top is the perfect cell's highest level, moved by r²SCAN's step from its k-point to the true top, and the gap of 0.6 eV is HSE06's by our DFT code. These values leave out spin–orbit coupling, which narrows the ground state's gap by 0.02 eV.", "As the Fermi level rises through the gap, the defect's charge goes from 0 to −1, then −2. (0/−1) is shallow: no deeper state of its hole was found, and a hydrogen-like model with a calculated band mass of 0.13 free-electron masses binds it by under 0.01 eV. (−1/−2) is shallow: no deeper state of its hole was found, and a hydrogen-like model with a calculated band mass of 0.13 free-electron masses binds it by under 0.01 eV. No positive state was found to be stable in the gap.", "Counting from the valence-band top, the study from r²SCAN+rVV10's energies, in the same gap, has (0/−1) shallow, under 0.01 eV from the valence-band top by a hydrogen-like model; (−1/−2) shallow, under 0.01 eV from the valence-band top by a hydrogen-like model.", "At a charge of −2, its 6 nearest Te (at first 2.98 to 3.23 Å away) move about 0.1 Å inwards.", "In HSE06 some of the charge is in a band at a charge of −1, so that state is left out.", "These further numbers aren't settled. A state at a charge of −1 isn't counted, since some of the charge is in a band. If it is counted, then by HSE06's own states, at −1 and −2, (−1/−2) lies 0.06 eV inside the valence band. The energy of so spread a hole depends on the cell. At its one k-point, the perfect crystal's highest filled level lies 0.17 eV below the valence-band top, and the hole gains up to 0.07 eV by exchange with itself.", "The remaining notes are on the crystal's structure and ground state.", "In r²SCAN+rVV10, a gap as narrow as this crystal's is often half the real one, or less."]}, "run_times": {"this_property": ["Our DFT code, r²SCAN single point, 2 runs (16 atoms): 9 s (3×3×3 k-mesh) and 27 s (108 k-points) on 4 vCPUs (Intel Xeon 6975P-C).", "Our DFT code, r²SCAN single point with band energies, 4 runs (16 atoms): from 13 s (4×4×4 k-mesh, bands at 3 k-points) to 1.9 min (4×4×4 k-mesh, bands at 50 k-points) on 4 vCPUs, summing to 3.2 min.", "Our DFT code, HSE06 single point with band energies (16 atoms, 50 k-points, bands at 3 k-points): 4.4 min on 16 vCPUs (AMD EPYC).", "Our DFT code, r²SCAN DFPT permittivity and Born charges with their ground state (16 atoms, 25 k-points): 4.3 min on 16 vCPUs (AMD EPYC).", "Our DFT code, r²SCAN DFPT Γ-point phonons with their ground state (16 atoms, 25 k-points): 29 min on 16 vCPUs (AMD EPYC).", "pydefect, finite-size charge corrections, 13 runs: 2 to 3 s each on 4 vCPUs (AMD EPYC), summing to 31 s.", "Its runs, timed or not, include those on the perfect crystal, and the semilocal search for the defect's structures."]}}